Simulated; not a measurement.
{"formula": "Hf4Ir7Ge6", "space_group": "Im-3m", "property": "relaxed structure and formation energy", "method": {"name": "r²SCAN", "program": "our DFT code", "known_error": "On alloys and other crystals with few anions or none in our tests, it missed measured formation enthalpies by 0.05 eV per atom and volumes by 1.5% on average. Its competing phases and elements may have used any of our builds. Put on one zero, their energies agreed within 0.13 meV per atom in nine of ten, but about one magnetic run in fifty ended in another state."}, "notes": ["A learned potential took the relaxation's first steps, and DFT finished it. No distortion of lower symmetry was looked for, except any that an order of spins or orbitals brings, so the crystal may be unstable against one.", "The values with spin–orbit coupling rest on a further run, with no atom moved. All the others leave it out. In our tests on six compounds, our DFT code and VASP differed by 0.01 eV per atom on average in the coupling's effect on the formation energy.", "The hull is built from a list of measured and predicted phases of these elements, in the same method. Most of those were relaxed by a learned potential and then loosely by DFT, which in a few left the potential's cell as it was.", "In our tests the cohesive energies of 22 transition metals missed by 0.4 eV per atom on average, and a compound carries its elements' errors in proportion.", "The states at the Fermi level are averaged over about 0.1 eV.", "A label such as Ir1 counts that element's sites, in the structure's order.", "The formation energy is relative to hcp Hf, fcc Ir and diamond Ge.", "Our list of phases has no other structure of this formula, so none was compared."], "structure": {"cell": {"a": 8.154}, "sites": [["Hf", "8c", 0.25, 0.25, 0.25], ["Ir", "2a", 0, 0, 0], ["Ir", "12d", 0.25, 0, 0.5], ["Ge", "12e", 0.3137, 0, 0]], "relaxed_in": "r²SCAN", "before_relaxation": {"source": "a calculated one from the Alexandria database", "space_group": "Im-3m", "cell": {"a": 8.21}, "sites": [["Hf", "8c", 0.25, 0.25, 0.25], ["Ir", "2a", 0, 0, 0], ["Ir", "12d", 0.25, 0, 0.5], ["Ge", "12e", 0.3126, 0, 0]]}}, "values": {"formation_energy_eV_per_atom": -0.786, "energy_above_hull_meV_per_atom": 0, "cohesive_energy_eV_per_atom": 6.59, "band_gap_eV": 0.0, "states_at_fermi_level_per_eV_per_atom": 0.19, "unenhanced_sommerfeld_coefficient_mJ_per_K2_per_mol_of_atoms": 0.45, "density_g_per_cm3": 15.28, "volume_Å3_per_atom": 15.95, "magnetic_order": "none", "formation_energy_with_spin_orbit_eV_per_atom": -0.767, "band_gap_with_spin_orbit_eV": 0.0, "states_at_fermi_level_with_spin_orbit_per_eV_per_atom": 0.2, "dimensions_of_bonding": 3, "is_polar": false, "nearest_neighbours_Å": {"Ir–Ge": 2.54, "Hf–Ir": 2.88}, "neighbours": {"Hf": "6 Ir at 2.88 Å and 6 Ge at 2.93 Å [distorted cuboctahedron]", "Ir1": "6 Ge at 2.56 Å [octahedron]", "Ir2": "4 Ge at 2.54 Å, 4 Ir at 2.88 Å and 4 Hf at 2.88 Å [cuboctahedron]", "Ge": "5 Ir (4 at 2.54 and 1 at 2.56 Å) and 4 Hf at 2.93 Å"}, "shortest_distances_of_other_pairs_Å": {"Ge–Ge": 3.04}, "lowest_mixture_of_other_formulas": [{"formula": "HfIrGe", "space_group": "Pnma", "share_of_atoms": 0.576, "formation_energy_eV_per_atom": -0.895, "structure_is_from": "the Materials Project"}, {"formula": "Ir4Ge5", "space_group": "P-4c2", "share_of_atoms": 0.251, "formation_energy_eV_per_atom": -0.355, "structure_is_from": "the Materials Project"}, {"formula": "Hf2Ir5Ge", "space_group": "Pbam", "share_of_atoms": 0.173, "formation_energy_eV_per_atom": -0.854, "structure_is_by_analogy": true}], "energy_above_that_mixture_meV_per_atom": -33}, "notes_on_the_results": {"notes": ["The relaxed crystal is itself among the listed phases, one built by analogy with a form of Hf₄Co₇Ge₆.", "No lower state came from starting with parallel spins."]}, "run_times": {"relaxation_and_ground_state": ["The learned potential PET-MAD, first guess at the structure, which DFT may not use (17 atoms): 10 s on 4 vCPUs (AMD EPYC).", "Our DFT code, r²SCAN single point, 5 runs (17 atoms): from 9 s (5×5×5 k-mesh, spin-polarised, light settings) to 29 s (32 k-points, spin-polarised) on 4 vCPUs, summing to 85 s.", "Our DFT code, r²SCAN relaxation (17 atoms, 6×6×6 k-mesh, 4 steps): 12 s on 16 vCPUs (Intel Xeon).", "Our DFT code, r²SCAN single point with band energies (17 atoms, 6×6×6 k-mesh, bands at 50 k-points): 18 s on 16 vCPUs (Intel Xeon).", "Our DFT code, r²SCAN single point with density of states (17 atoms, 4×4×4 k-mesh, 8×8×8 k-mesh for the density of states): 28 s on 4 vCPUs (Intel Xeon).", "Our DFT code, r²SCAN+SOC single point with density of states (17 atoms, 4×4×4 k-mesh, 8×8×8 k-mesh for the density of states): 34 s on 16 vCPUs (Intel Xeon).", "Together these used 25 vCPU-minutes."]}}